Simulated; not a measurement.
{"series": "CHCHCHCHCO*, on the clean faces of conductors", "what_changes": "the face", "about": "These values are gathered from the members' own records, and the series may have further members that aren't given here. A pair of members is compared in the methods that have both. The methods disagree on it if two put it in opposite orders, each by more than any stated margin, and it's otherwise too close to tell if one is within that margin. Signs are counted likewise. A percentage is null where the mean size is within the margin. Agreement between methods doesn't show that they're right.", "quantities": [{"quantity": "the energy of 5 CH4(g) + H2O(g) → CHCHCHCHCO* + 9 H2(g), in eV", "methods_and_checks": ["Plane-wave PAW DFT. rev-vdW-DF2 made the structures and vibrations, from starts that learned potentials proposed, and r²SCAN+rVV10, optB88-vdW and RPBE are single points on those structures. optB88-vdW is close kin to rev-vdW-DF2, so their agreement shows little, and RPBE has no dispersion, so it binds large fragments too weakly. A star marks what is adsorbed. Each fragment is alone in its cell on a clean face, where a film that grows is crowded and rough. Energies are electronic, with no zero-point energy unless they say so. Against 9 binding energies of H, O and small molecules on Ru, Rh and Ir, derived from measurements, the mean absolute error was 0.33 eV (29% of the mean size) in rev-vdW-DF2, 0.49 (43%) in r²SCAN+rVV10, 0.33 (29%) in optB88-vdW and 0.29 (25%) in RPBE. In rev-vdW-DF2, all of them were too strong. RPBE's error is mostly that of NH₃ and two alkanes, which it binds too weakly or not at all. In rev-vdW-DF2, 7 differences between them of over 0.2 eV (0.61 on average) were 25% off, and 100% had the right sign. So rev-vdW-DF2 missed our pass mark (0.2 eV and 25%, with differences under 50% off and 85% right in sign). Trends between faces are barely tested. No measured case had a halogen, a precursor or a large ligand, or was on Mo or a compound."], "members": [{"member": "Co(0001)", "rev-vdW-DF2": 5.16, "r²SCAN+rVV10": 6.09, "optB88-vdW": 5.27, "RPBE": 7.6}, {"member": "Pt(111)", "rev-vdW-DF2": 5.01, "r²SCAN+rVV10": 5.41, "optB88-vdW": 5.09, "RPBE": 7.11}, {"member": "Rh(111)", "rev-vdW-DF2": 4.48, "r²SCAN+rVV10": 4.92, "optB88-vdW": 4.56, "RPBE": 6.72}], "agreement": {"margin": 0.05, "all methods but RPBE": {"on_each_member's_sign": {"agree": 3, "disagree": 0}, "on_each_pair's_order": {"agree": 3, "disagree": 0}}, "all methods": {"on_each_member's_sign": {"agree": 3, "disagree": 0}, "on_each_pair's_order": {"agree": 3, "disagree": 0}}, "r²SCAN+rVV10 against rev-vdW-DF2": {"on_each_member's_sign": {"agree": 3, "disagree": 0}, "on_each_pair's_order": {"agree": 3, "disagree": 0}, "mean_difference": 0.59, "mean_absolute_difference_as_percent_of_the_mean_size": 12.1, "mean_absolute_difference_in_changes_between_members_as_percent_of_their_mean_size": 77.9}, "optB88-vdW against rev-vdW-DF2": {"on_each_member's_sign": {"agree": 3, "disagree": 0}, "on_each_pair's_order": {"agree": 3, "disagree": 0}, "mean_difference": 0.09, "mean_absolute_difference_as_percent_of_the_mean_size": 1.8, "mean_absolute_difference_in_changes_between_members_as_percent_of_their_mean_size": 4.4}, "RPBE against rev-vdW-DF2": {"on_each_member's_sign": {"agree": 3, "disagree": 0}, "on_each_pair's_order": {"agree": 3, "disagree": 0}, "mean_difference": 2.26, "mean_absolute_difference_as_percent_of_the_mean_size": 46.3, "mean_absolute_difference_in_changes_between_members_as_percent_of_their_mean_size": 50.0}}}]}